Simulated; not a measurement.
{"formula": "Pb7Br2F12", "space_group": "P-6", "property": "dielectric response", "method": {"name": "r²SCAN perturbation theory, at 0 K", "program": "dft", "known_error": "In our tests of r²SCAN on salts of Pb or Bi, without spin–orbit coupling, no electronic permittivity under 10 was compared with a measurement."}, "notes": ["The indices and the reflectance, at normal incidence, hold well below the gap and above the vibrations, and the polarisability is by Clausius and Mossotti's relation. A single permittivity is a mean over directions, and the single index and the reflectance follow from the mean electronic permittivity. The principal indices are listed lowest first, and the birefringence is their spread.", "Tensors have x along a and y in the plane of a and b, and a Born tensor is that of the atom at its site's listed position, with a row for each direction of the field. An element's sites are numbered in the structure's order.", "The listed frequencies are harmonic, at Γ and transverse, with each degenerate set given once, and a negative one is imaginary. Stability away from Γ wasn't calculated.", "The remaining notes are on the crystal's structure and ground state.", "Without spin–orbit coupling, the gap in r²SCAN of a halide of Tl or Pb is typically about 10% too narrow.", "With spin–orbit coupling a gap in r²SCAN is usually too narrow, so it needn't be nearer the real one than the gap without."], "caution": "Some of these results are doubtful; see the notes after them.", "values": {"static_permittivity": null, "electronic_permittivity": 3.86, "ionic_permittivity": null, "refractive_index": 1.97, "principal_refractive_indices": [1.946, 1.946, 2.003], "birefringence": 0.057, "reflectance_below_the_gap": 0.106, "electronic_polarisability_Å3_per_formula_unit": 43.4, "static_permittivity_tensor": null, "electronic_permittivity_tensor": [[3.79, 0, 0], [0, 3.79, 0], [0, 0, 4.01]], "born_charges_e": [{"site": "Pb1", "mean": 3.44, "tensor": [[3.58, -0.22, 0], [0.22, 3.58, 0], [0, 0, 3.15]]}, {"site": "Pb2", "mean": 3.36, "tensor": [[3.09, 0.28, 0], [0.13, 3.51, 0], [0, 0, 3.48]]}, {"site": "Pb3", "mean": 3.43, "tensor": [[3.33, -0.08, 0], [-0.1, 3.27, 0], [0, 0, 3.7]]}, {"site": "Br1", "mean": -1.59, "tensor": [[-1.47, -0.02, 0], [0.02, -1.47, 0], [0, 0, -1.84]]}, {"site": "Br2", "mean": -1.61, "tensor": [[-1.45, 0.07, 0], [-0.07, -1.45, 0], [0, 0, -1.92]]}, {"site": "F1", "mean": -1.77, "tensor": [[-1.94, -0.06, 0], [-0.14, -1.86, 0], [0, 0, -1.51]]}, {"site": "F2", "mean": -1.7, "tensor": [[-1.97, -0.2, 0], [-0.08, -1.4, 0], [0, 0, -1.73]]}, {"site": "F3", "mean": -1.7, "tensor": [[-1.54, -0.34, 0], [-0.18, -1.43, 0], [0, 0, -2.13]]}, {"site": "F4", "mean": -1.71, "tensor": [[-1.49, 0.06, 0], [-0.08, -2.02, 0], [0, 0, -1.61]]}], "infrared_active_frequencies_cm-1": [-48, 35, 43, 58, 71, 74, 83, 83, 89, 100, 102, 115, 161, 167, 182, 220, 226, 230, 241, 242, 269, 309], "permittivity_that_each_adds": null, "other_optical_frequencies_cm-1": [38, 46, 49, 62, 84, 92, 128, 136, 158, 166, 166, 191, 211, 226, 246, 255, 314, 351], "highest_polar_longitudinal_frequency_cm-1": 349}, "structure": {"cell": {"a": 10.349, "c": 4.011}, "sites": [["Pb", "1a", 0, 0, 0], ["Pb", "3j", 0.4099, 0.0993, 0], ["Pb", "3k", 0.1062, 0.7133, 0.5], ["Br", "1c", "1/3", "2/3", 0], ["Br", "1f", "2/3", "1/3", 0.5], ["F", "3j", 0.1165, 0.276, 0], ["F", "3j", 0.4337, 0.3852, 0], ["F", "3k", 0.0402, 0.4247, 0.5], ["F", "3k", 0.2049, 0.1267, 0.5]], "relaxed_in": "r²SCAN", "starting_structure": "a measured one from the Crystallography Open Database"}, "ground_state": {"method": "r²SCAN", "program": "dft", "energy_above_hull_meV_per_atom": 0, "magnetic_order": "none"}, "notes_on_the_results": {"notes": ["The static permittivity is too unsure to count as a result. A vibration at Γ is imaginary, at 48i cm⁻¹, so in r²SCAN the crystal would distort, unless zero-point motion or heat holds it. The ions' response holds only at a minimum. Moving the atoms along the vibration at 48i cm⁻¹ would lower the space group to P3. From the electrons and the real vibrations alone, the static permittivity would be 45.1 in the plane of a and b and 38.4 along c, with a mean of 42.9. That leaves out a polar vibration that came out imaginary or at zero, so a real crystal's value may be far higher for a field along that vibration's dipole.", "The lowest optical vibration's kinetic energy is 76% Pb and 23% F, and the highest one's 96% F.", "By site, the lowest vibration's kinetic energy is 72% Pb1 and 21% F4."]}, "run_times": {"this_property": ["r²SCAN DFPT Γ-point phonons, permittivity and Born charges with their ground state (21 atoms, 54 k-points, further k-points of its own for the field's response): 79 s on 16 vCPUs (AMD EPYC)."]}}